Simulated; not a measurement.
{"formula": "SrCa2Au", "space_group": "Cmcm", "property": "Bader charges", "method": {"name": "r²SCAN, with Bader's analysis of the density", "program": "our DFT code", "known_error": "In our tests on over 100 crystals, our DFT code's and VASP's mean charges of an element differed by 0.01 e in the median, and by about 0.3 e at most, in perchlorates, where our DFT code's match a calculation with all the electrons."}, "notes": ["A Bader charge is not an oxidation state: in a salt it's usually smaller, and in an alloy it also counts how the atoms share the space.", "Our own script averages the atoms' charges, and gives any maximum of the density on a bond between two like atoms of a non-metal or metalloid to those atoms.", "The values leave out spin–orbit coupling."], "caution": "Some of these results are doubtful; see the notes after them.", "structure": {"cell": {"a": 4.312, "b": 13.608, "c": 9.677}, "sites": [["Sr", "4c", 0, 0.0701, 0.25], ["Ca", "8f", 0, 0.3468, 0.0658], ["Au", "4c", 0, 0.7487, 0.25]], "relaxed_in": "r²SCAN", "starting_structure": "a calculated one from the Alexandria database"}, "values": {"mean_charges_e": null}, "ground_state": {"method": "r²SCAN", "program": "our DFT code", "energy_above_hull_meV_per_atom": 21, "magnetic_order": "ferromagnetic", "kind_of_order_is_decided_in_this_method": false}, "notes_on_the_results": {"notes": ["A run for this analysis departs from the ground state's: a moment differs by 0.17 μB. So one of the two isn't converged, or they are in different states. For that reason its figures, which follow, don't count as the crystal's values.", "Bader charges, in e, as each element's mean: Sr +1.11, Ca +0.81 and Au −2.72.", "The atoms' regions have mean volumes, in Å³, of: Sr 27.9, Ca 28.3 and Au 57.5.", "The remaining notes are on the crystal's structure and ground state.", "The magnetic order is undecided, since the lowest states are too close to rank with confidence. DFT often gives a metal weak moments that the real one lacks, so this one's may not be real."]}, "run_times": {"this_property": ["Our DFT code, r²SCAN single point with Bader charges (8 atoms, 324 k-points, spin-polarised): 49 s on 16 vCPUs (AMD EPYC)."]}}